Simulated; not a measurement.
{"title": "F₂ breaking its F–F bond, on bare GaAs(110)", "sort": "an etchant's dissociation", "process": "chemical etching, by neutral molecules or atoms in a vacuum, with no ions, light or solvent", "equation": "the surface + F₂(g) → F (on 1 As) + F (on 1 Ga)", "notation": "A star marks an atom that is bound to the rest of the solid, a dot a dangling bond, and (g) one molecule or atom in the gas.", "surface": "bare GaAs(110).", "molecules": ["F₂, fluorine"], "series": [{"series": "A molecule breaks one of its bonds on a bare surface (the surface: bare GaAs(110))", "what_changes": "the etchant", "here": "F₂"}, {"series": "A molecule breaks one of its bonds on a bare surface (the etchant: F₂)", "what_changes": "the surface and its site", "here": "bare GaAs(110)"}], "method": {"slab": "The slab was cut from the bulk crystal, with 5 atomic layers and a bare, relaxed back. The lowest 2 are held. For this record DFT relaxed all but the 24 held atoms of the slab's 60 (Ga₃₀As₃₀), in a periodic cell of 11.98 by 11.30 Å at 90° (1.35 nm²) that is 25 Å high. The cell's sides and the held atoms' places were set beforehand, with our DFT code, another plane-wave PAW code.", "dft": "Plane-wave PAW DFT in VASP 6.6.1, with a cutoff of 500 eV, a 2×2 mesh of k-points shifted from Γ by 0.5 and 0.5 of a step, Gaussian smearing of 0.01 eV and a dipole correction. Each gas is one molecule in a box, at the same cutoff. The PAW datasets are VASP's As_GW, As_d, F_GW_new and Ga_d, whose projectors are applied in real space on slabs. Of an element's two, the one with the d shell as valence is for its atoms in the bonds that the search named, those that leave, those bound to N, O or F before the step, and a gas's. Structures were converged on r²SCAN+rVV10's own forces, to 0.045 eV/Å unless a doubt says otherwise, by our optimiser, in which a learned potential only chooses the next point. Each energy is then a single point from a fresh start, with its total moment held at a whole number. Where a closed shell on a slab had orbitals that polarise easily, or a narrow gap, a start with opposed moments was tried too, and a triplet if that won, if the gap was narrow or, in r²SCAN+rVV10, if one atom had filled and empty levels close together. A molecule with a small gap was tried at other total moments. Other methods began from r²SCAN+rVV10's moments, and on a slab kept an open shell's total. The lowest state is given, and that search can miss a lower one. The values in HSE06-D3(BJ), rev-vdW-DF2 and RPBE are such single points on r²SCAN+rVV10's structures, and not those methods' own minima or saddles. RPBE has no dispersion term, so can put a state that dispersion binds, as it does a large adsorbed molecule, far too high. Short launches in RPBE start each run, seed its spins, and print the charges of r²SCAN+rVV10's orbitals, which they then hold still. Their energies and forces, of which VASP can warn, aren't used. HSE06's exact exchange is on VASP's coarser grid (PRECFOCK = Fast), which by an estimate puts about 1% of such cases off by 0.02 to 0.05 eV, or over 10% of a small value.", "search": "Paths were searched with the potential PET-MAD (PET-MAD-S 1.6, learned from r²SCAN without spin), with D3(BJ) added. From 4 choices of reacting atoms it relaxed 80 poses with the bonds half made, tried to climb from 16 of them to saddles, and drove the bonds from 10 other starts, and found 10 paths, repeats included. The choices were of these sorts: with only F drawn to Ga; with F drawn to Ga and F to As; with F drawn to Ga and F to Ga. One of the lowest paths was then tried in DFT. A lower path, or another reaction altogether, may exist. Any barrier between the gas and the path's start wasn't searched for in DFT. Beside those counts, a second search from 36 new starts, with another learned potential, offered DFT no further path. The lowest product was sought from poses of the whole gas, and then by 197 relaxations in another learned potential, with the fragments set down at random sites or as in like cases' products. DFT relaxed 3 of the forms that those searches gave. The times that are listed leave out those searches' runs on the potentials.", "zero_point_terms": "They are harmonic, from the vibrations of 8 atoms at and around the reacting bonds, with all the others held. DFT's are from central differences of 0.03 Å, which soften the turning of an X–H, so that a free H₂'s or HF's reads up to about 200i cm⁻¹. "}, "known_errors": ["This sort of step hasn't been checked against measurements. Where 17 saddles from the same search were set against experiments, mostly for small molecules on silicon and metals, r²SCAN+rVV10's energy from the gas was off by 0.38 eV on average (70% of their mean size), and too low in 16. These checks, and any counts of repeated searches, are from calculations in our DFT code, another code. The quickest 26 of 28 steps that were searched afresh in both codes had the same sort of outcome, though in one a search found only a part of the path. Their r²SCAN+rVV10 barriers and other energies differed by a mean 0.018 eV (under 2%), and by at most 0.05 eV but for two reaction energies (0.13 and 0.28 eV), whose searches probably found different products. The other 2 weren't compared.", "In a random 44 steps with a whole barrier, a harder search from another seed moved that by a mean 0.04 eV (3%), and lowered no highest saddle by over 0.05 eV, but in two it found only a barrier 0.3 or 0.5 eV (5 or 48%) higher. Of eight with a partial or stray path, it lowered one by 1.05 eV (75% of those barriers' mean). Of 11 with no barrier, it gave a saddle in one. ", "Energies are electronic ones, extrapolated to no smearing, with no zero-point, thermal or entropy terms and no spin–orbit coupling. They hold for this slab and coverage, and the slab's size wasn't varied for this case."], "reacting_bonds": {"mechanism_searched": "One F–F bond parts. The halves were drawn towards open atoms of the surface, but are free to end anywhere, or to part further.", "site_and_mechanism": "with F drawn to Ga and F to As", "bonds_to_break": ["F61–F62"], "pairs_that_the_search_drew_together": ["Ga49–F61", "As55–F62"]}, "outcome": "No barrier was found along this path. DFT followed it downhill to the reacted state. It starts 0.08 eV below the reactants apart, with the gas's nearest atom 3.5 Å from one of the surface's.", "values": [{"quantity": "barrier from the path's start to its end", "definition": "No saddle was found, in r²SCAN+rVV10. The other methods didn't test that.", "eV": {"r²SCAN+rVV10": 0.0}}, {"quantity": "reaction energy", "definition": "The energy of the path's end less that of the reactants apart. It's negative where the step releases energy. The product is the minimum in which this path ends, and may not be the lowest.", "eV": {"r²SCAN+rVV10": -6.21, "HSE06-D3(BJ)": -6.09, "rev-vdW-DF2": -5.95, "RPBE": -5.53}, "agreement": "The slab's 3 methods with dispersion agree on the sign, and span 0.26 eV, or 4% of r²SCAN+rVV10's value. RPBE, without dispersion, has the same sign as r²SCAN+rVV10.", "zero_point_term_to_add_eV": {"r²SCAN+rVV10": 0.04}}], "notes": ["A separate search over sites and conformers found no product of this equation alone that lies more than 0.05 eV below this path's."], "states": {"about": "All of these are r²SCAN+rVV10's, unless a key names another method. An atom's number is its place in the cell, and a bonded neighbour is any atom within about 1.3 times the sum of the covalent radii, which at a saddle can be a mere contact. Energies count from the surface before the step, with any arriving gas far away. A slab's gap and edges are those of the whole thin slab at its k-points, surface states and underside included, so they aren't the material's own. Those points omit Γ, so they can overstate even the slab's gap, and serve only to compare states. Where a molecule has no bound empty level, its LUMO is a state of its box. The dipole is the whole cell's, and is positive where its positive end is on top. Bader's charges are from VASP's smooth valence density, in basins that critic2 found, and in tests lay up to 0.23 e from those of our DFT code (about 6% of Si's, and 10% of H's). ", "in_order": [{"state": "the surface before the step", "is": "a minimum", "bonded_neighbours_Å": {"Ga49": "As43 2.42, As59 2.42, As55 2.42", "As55": "Ga51 2.42, Ga49 2.42, Ga40 2.47"}, "bader_charges_e": {"Ga49": 0.65, "As55": -0.6}, "gap_eV": {"r²SCAN+rVV10": 1.69, "HSE06-D3(BJ)": 2.03}, "band_edges_from_the_vacuum_eV": {"r²SCAN+rVV10": {"highest_filled": -5.54, "lowest_empty": -3.86}, "HSE06-D3(BJ)": {"highest_filled": -5.7, "lowest_empty": -3.67}}, "dipole_e_Å": 0.0}, {"state": "the arriving gas", "is": "a molecule of F₂", "lengths_Å": {"F61–F62": 1.4}, "bonded_neighbours_Å": {"F61": "F62 1.40", "F62": "F61 1.40"}, "bader_charges_e": {"F61": 0.0, "F62": 0.0}, "homo_lumo_gap_eV": {"r²SCAN+rVV10": 4.66, "HSE06-D3(BJ)": 7.13}}, {"state": "the path's start", "is": "no minimum, but the point from which DFT's free relaxation began, as the potential's search placed it", "energy_eV": -0.08, "lengths_Å": {"F61–F62": 1.41, "Ga49–F61": 3.78, "As55–F62": 3.82}}, {"state": "the path's end", "is": "a minimum", "energy_eV": -6.21, "lengths_Å": {"F61–F62": 4.18, "Ga49–F61": 3.6, "As55–F62": 3.53}, "bonded_neighbours_Å": {"Ga49": "F62 1.78, As55 2.42, As43 2.45, As59 2.56", "As55": "Ga51 2.40, Ga49 2.42, Ga40 2.45", "F61": "As59 1.77", "F62": "Ga49 1.78"}, "bader_charges_e": {"Ga49": 1.07, "As55": -0.57, "F61": -0.66, "F62": -0.74, "sum over the atoms from the gas": -1.4}, "gap_eV": {"r²SCAN+rVV10": 1.71, "HSE06-D3(BJ)": 2.06}, "dipole_e_Å": -0.32, "other_bonds_since_the_reactants": "Ga49–F62 and As59–F61 formed"}]}, "structures": {"about": "Positions in Å of the reacting groups and the atoms that hold them, with the vacuum along +z. The minima and saddles are r²SCAN+rVV10's. The slab is periodic in its plane, so two bonded atoms may be printed a cell apart.", "the path's start": "Ga40 6.00 2.79 12.30; As43 4.00 -1.44 12.23; Ga49 4.01 0.39 13.81; Ga51 8.00 0.40 13.80; As55 6.01 1.60 14.46; As59 2.02 1.58 14.48; F61 4.39 0.99 17.52; F62 5.63 0.85 18.18", "the path's end": "Ga40 5.99 2.76 12.33; As43 3.99 -1.39 12.24; Ga49 4.26 0.02 14.23; Ga51 7.96 0.42 13.83; As55 6.02 1.65 14.52; As59 2.04 1.28 14.08; F61 1.88 2.45 15.41; F62 4.09 -1.09 15.61"}, "run_times": ["search for the step's paths with the learned potential PET-MAD and D3(BJ) (62 atoms): 953 s on 16 vCPUs (AMD EPYC).", "starts for a second search with the learned potential PET-MAD and D3(BJ) (62 atoms): 208 s on 8 vCPUs (AMD EPYC).", "searches for saddles and their ends with a learned potential, and not DFT (62 atoms): 65 s on one shared H100.", "r²SCAN+rVV10 relaxation in VASP, with the learned potential PET-MAD choosing the steps, 6 runs (60 to 62 atoms): 582 to 7,495 s each on 32 vCPUs (AMD EPYC, Intel Xeon).", "r²SCAN+rVV10 single point in VASP, after a rough start in RPBE, 7 runs (60 to 62 atoms): 367 to 12,719 s each on 32 vCPUs (AMD EPYC, Intel Xeon).", "r²SCAN+rVV10 relaxation of a molecule in VASP, with the learned potential PET-MAD choosing the steps (2 atoms): 123 s on 8 vCPUs (AMD EPYC).", "r²SCAN+rVV10 single point of a molecule in VASP, after a rough start in RPBE (2 atoms): 95 s on 8 vCPUs (AMD EPYC).", "r²SCAN+rVV10 search for saddles and their ends in VASP, with the learned potential PET-MAD choosing the steps (62 atoms): 12,379 s on 32 vCPUs (AMD EPYC).", "rev-vdW-DF2 single point of a molecule in VASP, after a rough start in RPBE (2 atoms): 82 s on 8 vCPUs (AMD EPYC).", "RPBE single point of a molecule in VASP, after a rough start in RPBE (2 atoms): 48 s on 8 vCPUs (AMD EPYC).", "HSE06-D3(BJ) single point of a molecule in VASP, after a rough start in RPBE (2 atoms): 30 s on 8 vCPUs (AMD EPYC).", "rev-vdW-DF2 single point in VASP, after a rough start in RPBE, 2 runs (60 to 62 atoms): 842 to 905 s each on 32 vCPUs (AMD EPYC).", "RPBE single point in VASP, after a rough start in RPBE, 2 runs (60 to 62 atoms): 283 to 461 s each on 32 vCPUs (AMD EPYC).", "HSE06-D3(BJ) single point in VASP, after a rough start in RPBE, 2 runs (60 to 62 atoms): 3,028 to 3,896 s each on 32 vCPUs (AMD EPYC).", "r²SCAN+rVV10 force constants by finite differences in VASP, 2 runs (60 to 62 atoms): 5,078 to 13,927 s each on 32 vCPUs (AMD EPYC).", "r²SCAN+rVV10 force constants by finite differences in VASP (2 atoms): 323 s on 8 vCPUs (AMD EPYC)."]}